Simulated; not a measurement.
{"formula": "YAu2Al3", "space_group": "P6/mmm", "property": "optical response and colour of a metal", "method": {"name": "r²SCAN", "program": "dft", "known_error": "In our tests on 21 metals, its reflectance near 633 nm missed the measured one by 4 percentage points in the median, but by 19 to 28 in copper, TiN and AuAl₂, and in an earlier test by 38 in VN."}, "notes": ["The spectrum is that of independent particles, without local fields or spin–orbit coupling. The free electrons' damping isn't calculated, but taken as 0.1 eV. The transitions between bands are smeared by 0.1 eV, and their lifetimes, which would smooth peaks and dips, are left out.", "A reflectance is a flat surface's at normal incidence, and the colour is that of its mirror reflection in daylight. They and ε are means over polarisations. The film is free-standing and has that mean ε, and the sunlight is AM1.5G. The sphere is far smaller than the wavelength, and a value for a range is a mean over photon energy. The dip is the lowest clear local minimum from 390 to 750 nm, and its place is only rough.", "r²SCAN puts the filled d bands of Au too high, so any transitions from them begin too low, in a true metal by some tenths of an eV.", "The lowest plasmon is taken as the first energy at which ε₁ rises through zero with an ε₂ under 2, or under 5 if that zero is sharp. The strongest peak of energy loss can lie far higher. Over 8 eV ε₁ often grazes zero, so the plasmon can be many eV wide, and another zero could have counted. Its energy hasn't been tested against measurement."], "values": {"unscreened_plasma_energy_of_free_electrons_eV": 5.51, "least_unscreened_plasma_energy_over_polarisations_eV": 5.15, "polarisation_of_plasmon_and_onset": "none, as they are those of the mean ε", "lowest_plasmon_eV": 13.13, "interband_onset_eV": null, "reflectance_percent": {"450 nm": 62, "550 nm": 57, "633 nm": 60, "650 nm": 61}, "permittivity_at_633_nm": {"ε1": -3.5, "ε2": 20}, "dip_in_reflectance": {"wavelength_nm": 550, "reflectance_percent": 57}, "interband_ε2": {"0.5 eV": 35, "0.75 eV": 42, "1 eV": 39, "1.25 eV": 31, "1.5 eV": 25, "2 eV": 20, "3 eV": 15, "5 eV": 7.0}, "plasmonic_quality_−ε1/ε2_at_633_nm": 0.17, "colour_CIELAB": {"L*": 81, "a*": 1, "b*": -2, "C*": 3}, "sunlight_absorbed_by_an_opaque_piece_percent": 36, "daylight_through_a_10_nm_film_percent": 21, "width_of_hyperbolic_range_eV": 0.0, "absorption_of_a_small_sphere_in_water_um2_per_um3": {"400 to 700 nm": 15, "700 to 1350 nm": 4.6}, "mean_interband_ε2_from_800_to_2500_nm": 35}, "structure": {"cell": {"a": 5.494, "c": 4.263}, "sites": [["Y", "1a", 0, 0, 0], ["Au", "2c", "1/3", "2/3", 0], ["Al", "3g", 0.5, 0, 0.5]], "relaxed_in": "r²SCAN", "starting_structure": "a calculated one from the Alexandria database"}, "ground_state": {"method": "r²SCAN", "program": "dft", "energy_above_hull_meV_per_atom": 66, "magnetic_order": "none"}, "notes_on_the_results": {"notes": ["The free electrons' plasma energy is 5.51 eV (5.7 across c and 5.1 along c). With the transitions between bands, the lowest plasmon lies at 13.13 eV, where the mean ε₁ rises through zero and ε₂, with the free electrons' part, is 1.3.", "The mean ε₂ of the transitions between bands is already over 1 at 0.3 eV, the lowest energy that is looked at, so no onset is given. A clear window, in which it stays under 1 just above the plasmon, is looked for only where the plasmon lies under 5 eV.", "At 633 nm, by axis, ε is −9.1 + 18i across c and 7.8 + 25i along c. Depending on the polarisation, it reflects 64% across c and 53% along c, a contrast of 10 points by the unrounded values.", "The absorption of a small sphere of it in water has no strong, clear peak between 0.5 and 5 eV, but rises to 75 μm² per μm³ by 5 eV. The sphere's plasmon needs ε₁ near −3.5 and a small ε₂.", "From 1.38 eV to 2.67 eV, ε₁ is negative for one polarisation and positive for another. But to count as hyperbolic it has to be larger in size than ε₂ in both, and no such range is 0.05 eV wide. Within that stretch it comes nearest at 1.84 eV, where ε is −11 + 20i across c and 8.9 + 22i along c.", "The remaining notes are on the crystal's structure and ground state.", "Another structure of this formula, one from Alexandria in space group C2/m, lies 43 meV per atom below the crystal."]}, "run_times": {"this_property": ["r²SCAN single point with independent-particle optics (6 atoms, 640 k-points, 68 bands, k·p interpolation between the k-points): 44 s on 4 vCPUs (Intel Xeon)."]}}